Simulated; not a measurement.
{"material": "amorphous Sc₀.₈Y₀.₂O₁.₅ on InGaAs₂", "family": "amorphous insulators on silicon, germanium and other cubic channels", "design": {"channel": "InGaAs2", "host": "Sc", "guest": "Y", "share": 0.2, "nitrogen": 0}, "what": "one periodic stack of amorphous Sc₀.₈Y₀.₂O₁.₅ and InGaAs₂(001), with two interfaces", "formula": "Ga24In24Sc48Y12As40O102", "method": "A stack is periodic, with two abrupt interfaces on InGaAs₂(001), and has no native oxide, interlayer, hydrogen or fixed charge. Both of the channel's faces end in Ga and In. The insulator has just enough extra anions to take the electrons of the faces' cut bonds. The channel is an unstrained, ordered cell of eight atoms, and not a random alloy. The insulator was melted and quenched between the faces by the learned potential PET-MAD, with every mass set to 25 u, under restraints that keep the channel whole, its back bonds free of anions, the anions apart and the film unpolarised. Then r²SCAN relaxed it for up to about eight steps at one k-point, with the channel's inner planes held, and lined up the two sides by the potentials at their atoms. The insulator's edges are medians over 6 cells of the glass alone, which PET-MAD quenched and r²SCAN relaxed. They are from PBE0 with 1/ε∞ of exact exchange, in one snapshot of PET-MAD's zero-point and 300 K vibrations. The channel's edges are HSE06's at r²SCAN's lattice, with the valence edge raised as spin–orbit coupling raises r²SCAN's. The code is our DFT code, but for the channel's lattice and spin–orbit shift and the glass's ε∞, which are VASP's.", "check_against_measurements": {"summary": "This method failed its check, against internal photoemission from one group on 12 channels and photoemission from seven groups on silicon. Between channels, a change in the insulator's conduction edge over the channel's valence edge was 0.68 eV off (root mean square), where 0.5 was allowed and predicting no change gives 0.70. A change of insulator was 0.69 eV off for electrons, against 0.64, and 0.87 for holes, against 0.92. Without silica, both were about twice as far off as predicting no change. Against internal photoemission, the conduction edges of insulators other than silica lay 0.5 eV too low on silicon, on average, and 0.5 eV too high on germanium. Barriers for holes were 0.7 eV too high on average, and Al₂O₃'s and HfO₂'s on silicon 0.9 to 2.3 eV too high. Nine of the alloy channels weren't compared, SiGe among them. The channel's gap, which the barrier for electrons subtracts, is unchecked, as are the density, the permittivity and the bonds.", "properties": {}}, "caveats": ["The potential feels no long-range field, and it sets where the ions near the interface end up, and so the interface's dipole. Melting eight pairs again in r²SCAN moved their mean barriers by up to 0.7 eV, and the standard errors leave that out.", "A stack has a gap if r²SCAN gives it over 0.3 eV at its one k-point. The others are averaged in, and the mean is unsound if they are the majority.", "By our own rule, a cell is partly crystallised if its cations' strongest Bragg peak is over half a perfect crystal's. Glassy ones have 0.15 to 0.4 of it, and some lie between.", "The hybrid's gaps of these glasses can miss those of real films by about 2 eV either way. Silica's is 9.9 eV against a measured 8.9 (Afanas'ev and Stesmans, 2000)."], "this_stack": {"electron_barrier_ev": 2.834, "hole_barrier_ev": 2.6, "r2scan_gap_at_one_k_point_ev": 1.426}, "mean_of_all_stacks": {"electron_barrier_ev": 2.884, "hole_barrier_ev": 2.551, "percent_with_a_gap": 100.0}, "partly_crystallised": false, "strongest_bragg_peak_of_the_cations": 0.245, "mean_atom_of_the_channel_faces": {"bonds_to_insulator_anions": 2.062, "bonds_to_insulator_cations": 0.188, "bonds_along_the_face": 0.0, "share_with_under_four_bonds": 0.0}, "largest_force_left_ev_angstrom": 0.043, "quench_ps": 13.8, "structure_from_learned_potential": {"lattice_angstrom": [[11.782, 0.0, 0.0], [0.0, 11.782, 0.0], [0.0, 0.0, 33.053]], "sites_fractional": [["Ga", 0.9884, 0.014, 0.4411], ["In", 0.2837, 0.2827, 0.4404], ["Ga", 0.9708, 0.5164, 0.4555], ["In", 0.2724, 0.7696, 0.4443], ["Ga", 0.4762, 0.0015, 0.4427], ["In", 0.7808, 0.2672, 0.4566], ["Ga", 0.4988, 0.4944, 0.4387], ["In", 0.7764, 0.7934, 0.4521], ["As", 0.1069, 0.3877, 0.4088], ["As", 0.3841, 0.1331, 0.396], ["As", 0.1139, 0.8776, 0.404], ["As", 0.3877, 0.6296, 0.3988], ["As", 0.6276, 0.3652, 0.4037], ["As", 0.8816, 0.1435, 0.399], ["As", 0.6182, 0.8828, 0.4048], ["As", 0.8782, 0.6393, 0.4042], ["Ga", 0.0063, 0.2598, 0.3573], ["In", 0.2469, 0.9997, 0.3561], ["Ga", 0.0009, 0.7506, 0.3574], ["In", 0.2456, 0.5, 0.3579], ["Ga", 0.5083, 0.2532, 0.3552], ["In", 0.7506, 0.0042, 0.3572], ["Ga", 0.5068, 0.7549, 0.3568], ["In", 0.7518, 0.5025, 0.3583], ["As", 0.1151, 0.125, 0.3119], ["As", 0.385, 0.375, 0.3119], ["As", 0.1151, 0.625, 0.3119], ["As", 0.385, 0.875, 0.3119], ["As", 0.6151, 0.125, 0.3119], ["As", 0.885, 0.375, 0.3119], ["As", 0.6151, 0.625, 0.3119], ["As", 0.885, 0.875, 0.3119], ["Ga", 0.0, 0.0, 0.2673], ["In", 0.25, 0.25, 0.2673], ["Ga", 0.0, 0.5, 0.2673], ["In", 0.25, 0.75, 0.2673], ["Ga", 0.5, 0.0, 0.2673], ["In", 0.75, 0.25, 0.2673], ["Ga", 0.5, 0.5, 0.2673], ["In", 0.75, 0.75, 0.2673], ["As", 0.1151, 0.375, 0.2228], ["As", 0.385, 0.125, 0.2228], ["As", 0.1151, 0.875, 0.2228], ["As", 0.385, 0.625, 0.2228], ["As", 0.6151, 0.375, 0.2228], ["As", 0.885, 0.125, 0.2228], ["As", 0.6151, 0.875, 0.2228], ["As", 0.885, 0.625, 0.2228], ["Ga", 0.0, 0.25, 0.1782], ["In", 0.25, 0.0, 0.1782], ["Ga", 0.0, 0.75, 0.1782], ["In", 0.25, 0.5, 0.1782], ["Ga", 0.5, 0.25, 0.1782], ["In", 0.75, 0.0, 0.1782], ["Ga", 0.5, 0.75, 0.1782], ["In", 0.75, 0.5, 0.1782], ["As", 0.1151, 0.125, 0.1337], ["As", 0.385, 0.375, 0.1337], ["As", 0.1151, 0.625, 0.1337], ["As", 0.385, 0.875, 0.1337], ["As", 0.6151, 0.125, 0.1337], ["As", 0.885, 0.375, 0.1337], ["As", 0.6151, 0.625, 0.1337], ["As", 0.885, 0.875, 0.1337], ["Ga", 0.0072, 0.0036, 0.0858], ["In", 0.2468, 0.2498, 0.0845], ["Ga", 0.0025, 0.5021, 0.0882], ["In", 0.2539, 0.7492, 0.0859], ["Ga", 0.4915, 0.0083, 0.0869], ["In", 0.7517, 0.2475, 0.0891], ["Ga", 0.4964, 0.4998, 0.0891], ["In", 0.752, 0.7468, 0.0916], ["As", 0.1144, 0.3859, 0.0393], ["As", 0.3827, 0.1309, 0.0328], ["As", 0.1369, 0.8885, 0.0377], ["As", 0.3802, 0.6108, 0.0401], ["As", 0.617, 0.3775, 0.0469], ["As", 0.8855, 0.1297, 0.0417], ["As", 0.6061, 0.8647, 0.0481], ["As", 0.8941, 0.6393, 0.0456], ["Ga", 0.9688, 0.2905, 0.9963], ["In", 0.2709, 0.9904, 0.9757], ["Ga", 0.001, 0.7732, 0.9995], ["In", 0.2735, 0.4679, 0.9854], ["Ga", 0.5045, 0.278, 0.9948], ["In", 0.7699, 0.9611, 0.0109], ["Ga", 0.5268, 0.717, 0.0028], ["In", 0.7492, 0.5157, 0.0073], ["O", 0.3293, 0.1203, 0.8122], ["Y", 0.0349, 0.4926, 0.6033], ["O", 0.861, 0.744, 0.5847], ["O", 0.6319, 0.8769, 0.6234], ["Sc", 0.7119, 0.587, 0.7137], ["Sc", 0.3628, 0.9594, 0.7996], ["O", 0.7529, 0.1211, 0.8978], ["O", 0.9689, 0.3225, 0.613], ["Sc", 0.2987, 0.5064, 0.766], ["Y", 0.366, 0.1197, 0.5379], ["O", 0.4451, 0.6701, 0.6528], ["O", 0.9129, 0.8924, 0.9794], ["O", 0.7338, 0.0858, 0.8057], ["O", 0.5841, 0.2058, 0.9515], ["Y", 0.748, 0.046, 0.6232], ["O", 0.683, 0.7445, 0.7366], ["O", 0.133, 0.281, 0.8697], ["Y", 0.9053, 0.7456, 0.6491], ["O", 0.5856, 0.2315, 0.7394], ["O", 0.5526, 0.1084, 0.5697], ["O", 0.6406, 0.629, 0.976], ["O", 0.5013, 0.2178, 0.6477], ["Sc", 0.4797, 0.0781, 0.6829], ["Sc", 0.4987, 0.5442, 0.9323], ["Sc", 0.69, 0.8857, 0.6958], ["O", 0.9709, 0.2224, 0.9439], ["Sc", 0.7167, 0.5215, 0.6196], ["O", 0.5029, 0.0841, 0.489], ["Sc", 0.3282, 0.2266, 0.7648], ["O", 0.658, 0.0617, 0.6867], ["O", 0.3461, 0.254, 0.8965], ["Sc", 0.9089, 0.0335, 0.5235], ["O", 0.9958, 0.4329, 0.8068], ["Y", 0.267, 0.4256, 0.8815], ["Y", 0.9896, 0.2698, 0.7666], ["O", 0.1938, 0.0536, 0.9192], ["Sc", 0.4412, 0.5395, 0.6913], ["O", 0.3447, 0.1113, 0.7174], ["O", 0.04, 0.6084, 0.4942], ["O", 0.5173, 0.1147, 0.8726], ["O", 0.5138, 0.8784, 0.6989], ["O", 0.8522, 0.2006, 0.7167], ["O", 0.5685, 0.5387, 0.4866], ["Sc", 0.6654, 0.7666, 0.921], ["O", 0.8351, 0.9115, 0.6615], ["Sc", 0.5597, 0.2661, 0.5912], ["O", 0.3951, 0.4007, 0.4674], ["O", 0.769, 0.1642, 0.5083], ["O", 0.8448, 0.3809, 0.9825], ["O", 0.663, 0.5179, 0.8048], ["O", 0.3127, 0.9229, 0.8566], ["O", 0.8509, 0.5417, 0.7409], ["O", 0.1889, 0.3616, 0.9461], ["Sc", 0.4148, 0.8303, 0.5249], ["O", 0.0825, 0.5136, 0.8802], ["O", 0.3007, 0.5681, 0.9292], ["Sc", 0.5109, 0.2932, 0.8955], ["O", 0.3054, 0.451, 0.704], ["O", 0.9877, 0.9573, 0.869], ["Y", 0.7688, 0.2915, 0.9319], ["Sc", 0.0617, 0.1523, 0.6115], ["O", 0.9049, 0.6519, 0.8144], ["O", 0.7745, 0.4166, 0.666], ["O", 0.0153, 0.3847, 0.7028], ["O", 0.587, 0.8733, 0.5268], ["O", 0.4129, 0.6265, 0.7432], ["O", 0.3914, 0.8863, 0.4642], ["Sc", 0.1894, 0.593, 0.5277], ["Sc", 0.5903, 0.0494, 0.9225], ["O", 0.7963, 0.7109, 0.5079], ["O", 0.7292, 0.2395, 0.6111], ["Sc", 0.7211, 0.128, 0.7451], ["O", 0.4301, 0.7651, 0.5815], ["O", 0.2904, 0.71, 0.5034], ["O", 0.1903, 0.4144, 0.6293], ["O", 0.79, 0.8711, 0.8205], ["Sc", 0.8394, 0.2959, 0.5708], ["Sc", 0.2265, 0.0326, 0.6724], ["O", 0.3602, 0.5171, 0.5586], ["O", 0.3102, 0.8465, 0.7606], ["O", 0.8391, 0.4734, 0.5752], ["Sc", 0.9912, 0.3631, 0.8622], ["O", 0.9994, 0.0862, 0.7637], ["Y", 0.1233, 0.8075, 0.7488], ["Sc", 0.5847, 0.3727, 0.7809], ["Sc", 0.1041, 0.2307, 0.5205], ["Y", 0.6198, 0.322, 0.6813], ["O", 0.2442, 0.5237, 0.8223], ["O", 0.1331, 0.9901, 0.6158], ["O", 0.8231, 0.8026, 0.9008], ["O", 0.4604, 0.4583, 0.8806], ["O", 0.4369, 0.4009, 0.9686], ["O", 0.9943, 0.8629, 0.7915], ["O", 0.9164, 0.1213, 0.6444], ["Sc", 0.472, 0.6058, 0.5966], ["O", 0.1072, 0.6876, 0.5685], ["O", 0.0291, 0.1071, 0.4841], ["O", 0.0116, 0.5949, 0.6564], ["Sc", 0.4075, 0.8448, 0.9081], ["Sc", 0.1788, 0.3422, 0.6884], ["Y", 0.7279, 0.5342, 0.5211], ["O", 0.7751, 0.9757, 0.5603], ["O", 0.6029, 0.3168, 0.8414], ["Sc", 0.1556, 0.9041, 0.8826], ["Sc", 0.4684, 0.8402, 0.6372], ["O", 0.4103, 0.373, 0.7783], ["O", 0.1461, 0.1829, 0.6652], ["O", 0.6107, 0.6313, 0.8921], ["Sc", 0.7623, 0.2347, 0.8363], ["O", 0.0548, 0.6795, 0.9613], ["O", 0.5843, 0.4717, 0.7194], ["Sc", 0.8295, 0.4939, 0.7977], ["O", 0.7479, 0.6499, 0.6588], ["Sc", 0.0054, 0.5661, 0.7165], ["O", 0.3767, 0.9841, 0.646], ["Sc", 0.6378, 0.0437, 0.525], ["Sc", 0.6947, 0.8045, 0.5693], ["Sc", 0.6411, 0.4836, 0.8648], ["O", 0.6329, 0.4124, 0.9226], ["O", 0.252, 0.2026, 0.4941], ["O", 0.8165, 0.3815, 0.8715], ["O", 0.9646, 0.1733, 0.5563], ["O", 0.1812, 0.2953, 0.7509], ["Sc", 0.472, 0.4263, 0.5223], ["O", 0.5525, 0.4622, 0.6327], ["Y", 0.9474, 0.0228, 0.7023], ["Sc", 0.4744, 0.7852, 0.7472], ["O", 0.4133, 0.2945, 0.5587], ["Sc", 0.1613, 0.8833, 0.5719], ["O", 0.5223, 0.904, 0.792], ["O", 0.9326, 0.2027, 0.83], ["O", 0.3002, 0.9444, 0.5452], ["Sc", 0.2644, 0.3653, 0.5799], ["O", 0.4844, 0.7486, 0.949], ["O", 0.6264, 0.3832, 0.5477], ["O", 0.9543, 0.7439, 0.7187], ["Sc", 0.1515, 0.6563, 0.917], ["O", 0.4155, 0.995, 0.9339], ["O", 0.2391, 0.8185, 0.9249], ["O", 0.8739, 0.9355, 0.4702], ["O", 0.8571, 0.423, 0.4802], ["O", 0.0957, 0.7427, 0.8635], ["Sc", 0.6442, 0.9501, 0.831], ["O", 0.7754, 0.3241, 0.7834], ["O", 0.5782, 0.8862, 0.8847], ["O", 0.697, 0.9423, 0.9521], ["Sc", 0.1369, 0.2209, 0.9238], ["Sc", 0.9573, 0.7391, 0.5359], ["O", 0.6364, 0.6281, 0.5752], ["O", 0.1313, 0.6126, 0.7561], ["Sc", 0.0854, 0.584, 0.8236], ["Y", 0.867, 0.9763, 0.9213], ["O", 0.1164, 0.9346, 0.701], ["Sc", 0.3501, 0.0998, 0.8767], ["Sc", 0.897, 0.2972, 0.6682], ["O", 0.1375, 0.4221, 0.5436], ["O", 0.0215, 0.8979, 0.5391], ["Sc", 0.8443, 0.7908, 0.7667], ["Sc", 0.9215, 0.0248, 0.8109], ["O", 0.7983, 0.9526, 0.7398], ["Sc", 0.9238, 0.7882, 0.8519], ["O", 0.1955, 0.2021, 0.571]]}, "structure_after_r2scan": {"lattice_angstrom": [[11.782, 0.0, 0.0], [0.0, 11.782, 0.0], [0.0, 0.0, 33.053]], "sites_fractional": [["Ga", 0.9826, 0.0063, 0.4421], ["In", 0.2766, 0.2715, 0.4422], ["Ga", 0.9661, 0.5055, 0.4563], ["In", 0.2685, 0.7624, 0.4453], ["Ga", 0.4712, 0.9938, 0.4447], ["In", 0.7767, 0.2578, 0.4589], ["Ga", 0.4924, 0.4853, 0.4406], ["In", 0.7719, 0.7843, 0.4526], ["As", 0.1039, 0.3814, 0.4093], ["As", 0.3827, 0.1275, 0.3972], ["As", 0.1104, 0.8723, 0.4049], ["As", 0.3869, 0.6248, 0.3999], ["As", 0.6241, 0.3592, 0.405], ["As", 0.8787, 0.1391, 0.4001], ["As", 0.6141, 0.8773, 0.406], ["As", 0.8781, 0.6341, 0.4047], ["Ga", 0.003, 0.256, 0.3576], ["In", 0.244, 0.9962, 0.357], ["Ga", 0.9988, 0.7475, 0.3576], ["In", 0.2433, 0.4971, 0.3587], ["Ga", 0.505, 0.2501, 0.3559], ["In", 0.7468, 0.0002, 0.3581], ["Ga", 0.5041, 0.7519, 0.3572], ["In", 0.7487, 0.4988, 0.3593], ["As", 0.1151, 0.125, 0.3119], ["As", 0.385, 0.375, 0.3119], ["As", 0.1151, 0.625, 0.3119], ["As", 0.385, 0.875, 0.3119], ["As", 0.6151, 0.125, 0.3119], ["As", 0.885, 0.375, 0.3119], ["As", 0.6151, 0.625, 0.3119], ["As", 0.885, 0.875, 0.3119], ["Ga", 0.0, 0.0, 0.2673], ["In", 0.25, 0.25, 0.2673], ["Ga", 0.0, 0.5, 0.2673], ["In", 0.25, 0.75, 0.2673], ["Ga", 0.5, 0.0, 0.2673], ["In", 0.75, 0.25, 0.2673], ["Ga", 0.5, 0.5, 0.2673], ["In", 0.75, 0.75, 0.2673], ["As", 0.1151, 0.375, 0.2228], ["As", 0.385, 0.125, 0.2228], ["As", 0.1151, 0.875, 0.2228], ["As", 0.385, 0.625, 0.2228], ["As", 0.6151, 0.375, 0.2228], ["As", 0.885, 0.125, 0.2228], ["As", 0.6151, 0.875, 0.2228], ["As", 0.885, 0.625, 0.2228], ["Ga", 0.0, 0.25, 0.1782], ["In", 0.25, 0.0, 0.1782], ["Ga", 0.0, 0.75, 0.1782], ["In", 0.25, 0.5, 0.1782], ["Ga", 0.5, 0.25, 0.1782], ["In", 0.75, 0.0, 0.1782], ["Ga", 0.5, 0.75, 0.1782], ["In", 0.75, 0.5, 0.1782], ["As", 0.1151, 0.125, 0.1337], ["As", 0.385, 0.375, 0.1337], ["As", 0.1151, 0.625, 0.1337], ["As", 0.385, 0.875, 0.1337], ["As", 0.6151, 0.125, 0.1337], ["As", 0.885, 0.375, 0.1337], ["As", 0.6151, 0.625, 0.1337], ["As", 0.885, 0.875, 0.1337], ["Ga", 0.0081, 0.0014, 0.0855], ["In", 0.248, 0.2477, 0.0845], ["Ga", 0.0025, 0.5007, 0.0886], ["In", 0.256, 0.7465, 0.0856], ["Ga", 0.4921, 0.0061, 0.0868], ["In", 0.754, 0.245, 0.0888], ["Ga", 0.498, 0.4975, 0.0888], ["In", 0.751, 0.7468, 0.0911], ["As", 0.1111, 0.3813, 0.04], ["As", 0.3825, 0.1256, 0.0336], ["As", 0.1378, 0.8843, 0.0375], ["As", 0.3783, 0.6035, 0.0404], ["As", 0.6181, 0.3736, 0.0467], ["As", 0.8855, 0.1243, 0.0408], ["As", 0.6016, 0.8602, 0.0475], ["As", 0.8948, 0.636, 0.0463], ["Ga", 0.969, 0.2847, 0.9953], ["In", 0.2725, 0.9827, 0.9763], ["Ga", 0.0014, 0.7669, 0.9996], ["In", 0.2692, 0.4554, 0.9863], ["Ga", 0.5044, 0.2691, 0.9954], ["In", 0.7683, 0.9532, 0.0107], ["Ga", 0.5257, 0.7069, 0.0025], ["In", 0.753, 0.5098, 0.0076], ["O", 0.3233, 0.1007, 0.8124], ["Y", 0.0241, 0.4715, 0.602], ["O", 0.8552, 0.7199, 0.5838], ["O", 0.623, 0.8555, 0.6241], ["Sc", 0.7078, 0.557, 0.7115], ["Sc", 0.3598, 0.9392, 0.7974], ["O", 0.7486, 0.1049, 0.8997], ["O", 0.9609, 0.3023, 0.6132], ["Sc", 0.2956, 0.4872, 0.7667], ["Y", 0.3611, 0.1052, 0.54], ["O", 0.4364, 0.6451, 0.6533], ["O", 0.913, 0.8863, 0.9802], ["O", 0.729, 0.0645, 0.8077], ["O", 0.5783, 0.1899, 0.9527], ["Y", 0.742, 0.0293, 0.6261], ["O", 0.6714, 0.7148, 0.737], ["O", 0.1296, 0.2659, 0.8709], ["Y", 0.8996, 0.7216, 0.6472], ["O", 0.5783, 0.2019, 0.7447], ["O", 0.5478, 0.0958, 0.5723], ["O", 0.6474, 0.6278, 0.9775], ["O", 0.5011, 0.1966, 0.6515], ["Sc", 0.4754, 0.0528, 0.6844], ["Sc", 0.4917, 0.5281, 0.9324], ["Sc", 0.6802, 0.849, 0.6929], ["O", 0.9695, 0.2148, 0.9435], ["Sc", 0.7068, 0.5049, 0.6193], ["O", 0.499, 0.0741, 0.4914], ["Sc", 0.3246, 0.205, 0.7648], ["O", 0.6486, 0.0274, 0.688], ["O", 0.3422, 0.2352, 0.8974], ["Sc", 0.9061, 0.0158, 0.5255], ["O", 0.9902, 0.4166, 0.8099], ["Y", 0.263, 0.4076, 0.8823], ["Y", 0.9825, 0.259, 0.7695], ["O", 0.1925, 0.0352, 0.9194], ["Sc", 0.4376, 0.5104, 0.6908], ["O", 0.3413, 0.0807, 0.7207], ["O", 0.0344, 0.5931, 0.4965], ["O", 0.5127, 0.0956, 0.8735], ["O", 0.5053, 0.8485, 0.6992], ["O", 0.7875, 0.2071, 0.7069], ["O", 0.5604, 0.5246, 0.4893], ["Sc", 0.6632, 0.7481, 0.9225], ["O", 0.8292, 0.8873, 0.6594], ["Sc", 0.553, 0.2539, 0.5952], ["O", 0.3886, 0.3895, 0.4682], ["O", 0.765, 0.1609, 0.5129], ["O", 0.8441, 0.3738, 0.9819], ["O", 0.6581, 0.4965, 0.8065], ["O", 0.3113, 0.9058, 0.8559], ["O", 0.8459, 0.5309, 0.7425], ["O", 0.1888, 0.3404, 0.9487], ["Sc", 0.4083, 0.8167, 0.5263], ["O", 0.0783, 0.4969, 0.8821], ["O", 0.295, 0.5506, 0.93], ["Sc", 0.5071, 0.2731, 0.8959], ["O", 0.3003, 0.4243, 0.7059], ["O", 0.9827, 0.9372, 0.8687], ["Y", 0.7638, 0.2756, 0.9334], ["Sc", 0.0557, 0.1327, 0.6138], ["O", 0.9031, 0.6368, 0.8142], ["O", 0.767, 0.4148, 0.6677], ["O", 0.0046, 0.3614, 0.7059], ["O", 0.5796, 0.8615, 0.5291], ["O", 0.4105, 0.5999, 0.743], ["O", 0.3859, 0.8788, 0.4662], ["Sc", 0.1872, 0.5785, 0.5293], ["Sc", 0.586, 0.0314, 0.9237], ["O", 0.7895, 0.6995, 0.5079], ["O", 0.7261, 0.2249, 0.6139], ["Sc", 0.7193, 0.0965, 0.7442], ["O", 0.4182, 0.7455, 0.5823], ["O", 0.2825, 0.6988, 0.5042], ["O", 0.1793, 0.3965, 0.6307], ["O", 0.7866, 0.8519, 0.8202], ["Sc", 0.8288, 0.275, 0.57], ["Sc", 0.2236, 0.0128, 0.6736], ["O", 0.3498, 0.4997, 0.5588], ["O", 0.3064, 0.8176, 0.7628], ["O", 0.8306, 0.4535, 0.5759], ["Sc", 0.9871, 0.3477, 0.8656], ["O", 0.9313, 0.0852, 0.7567], ["Y", 0.1211, 0.7838, 0.7501], ["Sc", 0.5763, 0.3499, 0.7819], ["Sc", 0.0992, 0.2158, 0.5227], ["Y", 0.6274, 0.2912, 0.6862], ["O", 0.2401, 0.5058, 0.8236], ["O", 0.1242, 0.968, 0.6185], ["O", 0.82, 0.7848, 0.9012], ["O", 0.4557, 0.4397, 0.8813], ["O", 0.4345, 0.3926, 0.9711], ["O", 0.9892, 0.8563, 0.7885], ["O", 0.9152, 0.1012, 0.6496], ["Sc", 0.4637, 0.5867, 0.5968], ["O", 0.1038, 0.6746, 0.5696], ["O", 0.0233, 0.0952, 0.486], ["O", 0.0005, 0.5693, 0.6564], ["Sc", 0.405, 0.8275, 0.9077], ["Sc", 0.17, 0.3214, 0.6894], ["Y", 0.7215, 0.5213, 0.5221], ["O", 0.7695, 0.961, 0.5623], ["O", 0.6006, 0.2964, 0.8427], ["Sc", 0.1535, 0.8857, 0.8816], ["Sc", 0.4591, 0.8168, 0.6378], ["O", 0.4039, 0.3528, 0.7805], ["O", 0.1511, 0.1651, 0.665], ["O", 0.6073, 0.6127, 0.8934], ["Sc", 0.7612, 0.2167, 0.837], ["O", 0.0508, 0.6707, 0.9615], ["O", 0.5795, 0.4433, 0.7214], ["Sc", 0.8244, 0.4784, 0.7989], ["O", 0.7368, 0.6398, 0.6589], ["Sc", 0.9989, 0.5467, 0.7166], ["O", 0.3714, 0.9629, 0.6471], ["Sc", 0.6328, 0.0321, 0.5276], ["Sc", 0.6887, 0.789, 0.5699], ["Sc", 0.6353, 0.4647, 0.866], ["O", 0.6269, 0.3955, 0.9241], ["O", 0.2482, 0.192, 0.4963], ["O", 0.8121, 0.3612, 0.8738], ["O", 0.96, 0.1522, 0.559], ["O", 0.1725, 0.2663, 0.7519], ["Sc", 0.4653, 0.4073, 0.5234], ["O", 0.5445, 0.4429, 0.6326], ["Y", 0.9422, 0.9818, 0.7016], ["Sc", 0.4761, 0.7567, 0.7483], ["O", 0.4077, 0.2794, 0.5621], ["Sc", 0.1562, 0.8643, 0.5732], ["O", 0.5185, 0.8813, 0.7926], ["O", 0.9318, 0.1795, 0.8315], ["O", 0.2951, 0.9303, 0.5478], ["Sc", 0.2565, 0.3483, 0.5817], ["O", 0.4788, 0.728, 0.9488], ["O", 0.6198, 0.3689, 0.5497], ["O", 0.9526, 0.7273, 0.7177], ["Sc", 0.1475, 0.641, 0.9172], ["O", 0.4141, 0.9748, 0.9361], ["O", 0.2367, 0.7981, 0.9229], ["O", 0.8686, 0.9263, 0.471], ["O", 0.8509, 0.4148, 0.4809], ["O", 0.0918, 0.7249, 0.8624], ["Sc", 0.6385, 0.9288, 0.8317], ["O", 0.7831, 0.3088, 0.7855], ["O", 0.575, 0.8686, 0.8859], ["O", 0.6944, 0.9245, 0.9529], ["Sc", 0.1366, 0.2025, 0.9245], ["Sc", 0.9532, 0.7228, 0.5354], ["O", 0.6288, 0.6141, 0.5758], ["O", 0.1254, 0.5889, 0.7567], ["Sc", 0.0815, 0.5656, 0.8248], ["Y", 0.8634, 0.9592, 0.9208], ["O", 0.1163, 0.9183, 0.7053], ["Sc", 0.3455, 0.0823, 0.8749], ["Sc", 0.8851, 0.2854, 0.6679], ["O", 0.1293, 0.4039, 0.5451], ["O", 0.0158, 0.8818, 0.5404], ["Sc", 0.8355, 0.7658, 0.7656], ["Sc", 0.9058, 0.0056, 0.8102], ["O", 0.7859, 0.9163, 0.7381], ["Sc", 0.9192, 0.7719, 0.8521], ["O", 0.1901, 0.1841, 0.5729]]}, "definitions": "The barrier for holes is the channel's valence edge less the insulator's, and that for electrons is the insulator's conduction edge less the channel's. By our own rule, the glass's valence edge passes over one filled level for every 20 anions, which in oxides usually puts it 0.2 to 0.7 eV under the highest, and with nitrogen can put it further. Its conduction edge passes over up to as many empty levels that are spread over fewer than ten atoms.", "run_times": ["r²SCAN and HSE06 on the channel's crystal in our DFT code (8 atoms): 279 s on 16 vCPUs (AMD EPYC).", "melt, quench and vibrations of the glass with PET-MAD, 6 runs (100 atoms): 1,062 to 2,041 s each on 4 vCPUs (AMD EPYC, Intel Xeon).", "r²SCAN relaxation of the glass in our DFT code, 6 runs (100 atoms): 71 to 405 s each on 16 vCPUs (AMD EPYC, Intel Xeon).", "levels of the glass in our DFT code, once with HSE06 and twice with dielectric-dependent PBE0, 6 runs (100 atoms): 217 to 459 s each on 16 vCPUs (AMD EPYC, Intel Xeon).", "melt and quench of the insulator on the channel with PET-MAD, 10 runs (250 atoms): 659 to 1,429 s each on 16 vCPUs (AMD EPYC, Intel Xeon).", "r²SCAN relaxation of the stack in our DFT code, 10 runs (250 atoms): 231 to 443 s each on 16 vCPUs (AMD EPYC, Intel Xeon)."]}